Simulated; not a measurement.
{"formula": "K2USnO6", "space_group": "Fm-3m", "property": "spin–orbit splittings at the band edges", "method": {"name": "r²SCAN with spin–orbit coupling", "program": "dft", "known_error": "In our tests on 11 semiconductors with no atom heavier than tellurium, r²SCAN's split-off energies were typically 5% under the measured ones (in Carrier and Wei, arXiv:cond-mat/0403409), while its gaps are usually too narrow, and its spin splittings have had only one test against measurement (Sakano et al., arXiv:1205.3005)."}, "notes": ["The bands, and so the gap, were made self-consistent with spin–orbit coupling, with no atom moved.", "The crystal has an inversion, which with time reversal keeps every level twofold, so no band's spins are split.", "The remaining notes are on the crystal's structure and ground state.", "Where empty 5f levels set the gap, that in r²SCAN can be far narrower than a hybrid functional's, and we haven't tested it against measurement.", "With spin–orbit coupling a gap in r²SCAN is usually too narrow, so it needn't be nearer the real one than the gap without."], "structure": {"cell": {"a": 8.301}, "sites": [["K", "8c", 0.25, 0.25, 0.25], ["U", "4a", 0, 0, 0], ["Sn", "4b", 0.5, 0.5, 0.5], ["O", "24e", 0.2506, 0, 0]], "relaxed_in": "r²SCAN", "starting_structure": "a calculated one from the Alexandria database"}, "values": {"r²SCAN_gap_without_the_coupling_eV": 2.24, "r²SCAN_gap_with_the_coupling_eV": 1.9, "valence_top_at": "L", "conduction_bottom_at": "X", "valence_split_off_energy_eV": 0.018, "valence_spin_splitting_meV": 0, "valence_spin_splitting_coefficient_α_eV_Å": 0, "conduction_spin_splitting_meV": 0, "conduction_spin_splitting_coefficient_α_eV_Å": 0}, "ground_state": {"method": "r²SCAN", "program": "dft", "energy_above_hull_meV_per_atom": 0, "magnetic_order": "none"}, "notes_on_the_results": {"notes": ["Without the coupling, the valence edge at Γ is a threefold level. With it, the edge there is fourfold, counting spins, and a twofold level lies 18 meV lower, which is the split-off energy.", "Without the coupling, the conduction edge isn't a threefold level that lies clear of the other bands, so it gets no split-off energy."]}, "run_times": {"this_property": ["r²SCAN+SOC single point with band energies (10 atoms, 4×4×4 k-mesh, with a search for the band edges over many further k-points): 3 s on 16 vCPUs (AMD EPYC)."]}}